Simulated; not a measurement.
{"formula": "SrZn2O3", "space_group": "Immm", "property": "lattice thermal conductivity", "of": {"temperature_K": 600}, "method": {"name": "the phonons' Boltzmann equation with three-phonon, four-phonon and isotope scattering, and wave-like tunnelling between branches, on forces from r²SCAN", "program": "The DFT code, phono3py 4.13 and FourPhonon 1.3, with our own scripts for the force constants", "known_error": "In our tests near 300 K, some in PBEsol, crystals that were too anharmonic for this method or had imaginary modes came out at 0.3 to 4 times the measured value."}, "notes": ["The crystal is taken as perfectly ordered, and any mixing of its elements on one kind of site, as in a solid solution, would usually lower the conductivity, and greatly if their masses differ widely.", "An element's sites are numbered in the order in which the structure lists them.", "Wavevectors q are in the reciprocal axes of the conventional cell.", "The remaining notes are on the crystal's structure and ground state.", "The gap of an oxide of Zn, Cd, In or tetravalent Sn in r²SCAN is often half the real one."], "caution": "Some of these results are doubtful; see the notes after them.", "values": {"conductivity_W_per_m_K": null}, "structure": {"cell": {"a": 3.322, "b": 4.261, "c": 10.433}, "sites": [["Sr", "2a", 0, 0, 0], ["Zn", "4i", 0, 0, 0.3119], ["O", "2c", 0.5, 0.5, 0], ["O", "4j", 0.5, 0, 0.1986]], "relaxed_in": "r²SCAN", "starting_structure": "a calculated one from the Open Quantum Materials Database"}, "ground_state": {"method": "r²SCAN", "program": "dft", "energy_above_hull_meV_per_atom": 33, "magnetic_order": "none"}, "notes_on_the_results": {"notes": ["The conductivity isn't settled, since at 600 K the calculated widths of its phonons are on average 11.7% of their frequencies, and we trust this perturbation theory only up to 8%. The fitted force constants give no imaginary phonon.", "The solution itself came to 2.43 W/(m K), as a mean over directions. That and the figures below may be far off, and count as no values. In our tests, crystals that were too anharmonic mostly came out at 0.4 to 0.9 times their measured conductivities, but CuI at 4 times. The force constants were fitted to the forces in 156 randomly displaced supercells, with Born charges found by perturbation theory with r²SCAN.", "By direction, the solution came to 2.37 W/(m K) along a, 2.63 along b and 2.30 along c.", "The heat capacity is 3.22 MJ/(m³ K). In displacements as large as classical thermal motion's, the cubic forces are 28% of the harmonic ones. The strongest bonds set that figure, which says little of a loosely held atom. Over all the modes, most of which carry little heat, the phonons' widths are on average 11.7% of their frequencies. Four-phonon collisions make 20% of the scattering of those that carry the heat.", "Half of the heat is carried by phonons below 72 cm⁻¹, and nine tenths below 287, in a spectrum that reaches 646 and whose widest gap runs from 529 to 580. Half is carried by free paths of over 6.0 nm, in modes that hold 0.99% of the heat capacity. Half is carried by phonons that are faster than 3.1 km/s, and half by those that live longer than 2.1 ps. These medians follow whichever modes still carry the heat, so more scattering can raise them.", "By frequency, in steps of 50 cm⁻¹ from zero, the shares of the heat are 33, 30, 11, 9, 4, 4, 3 and 2%, with 4% above 400. By branch, counted from the lowest at each wavevector, the first 6 carry 14, 33, 21, 3, 2 and 5%, and the other 12 together 22%.", "These are the 8 modes with the largest shares of the heat on this mesh of 1,950 wavevectors, each with its number of equivalent wavevectors, its frequency, speed and lifetime, and their joint share: branch 2 at q = (0, 0, 1/5), ×2, 24 cm⁻¹, 3.6 km/s, 58 ps, 4.4%; branch 2 at q = (0, 1/13, 0), ×2, 23 cm⁻¹, 3.7 km/s, 58 ps, 4.3%; branch 3 at q = (0, 1/13, 1/5), ×4, 58 cm⁻¹, 6.5 km/s, 7.8 ps, 3.2%; branch 3 at q = (0, 0, 1/5), ×2, 43 cm⁻¹, 6.6 km/s, 10 ps, 2.6%; branch 3 at q = (1/15, 0, 0), ×2, 37 cm⁻¹, 5.5 km/s, 12 ps, 2.3%; branch 2 at q = (1/15, 1/13, 1/5), ×8, 37 cm⁻¹, 3.3 km/s, 8.6 ps, 1.7%; branch 3 at q = (1/15, 1/13, 1/5), ×8, 66 cm⁻¹, 5.7 km/s, 2.7 ps, 1.6%; branch 2 at q = (1/15, 1/13, 0), ×4, 28 cm⁻¹, 3.3 km/s, 14 ps, 1.6%. The modes nearest Γ also stand for the longer waves that the mesh misses, so their shares, and those of the lowest frequencies, depend on the mesh. The four-phonon rates are sampled at random, so the lifetime and share of a mode that is scattered mostly that way can be far off.", "It would be 21% higher without four-phonon scattering, the same with one isotope of each element, and the same by relaxation times, which treat every collision as resisting the flow. Tunnelling between modes gives 24% of it, or 0.60 W/(m K), which is left out of the shares of the heat above. Our own correction for the longest sound waves, which phono3py's mesh samples poorly, gives 9% of the conductivity. In grains of 100 nm, whose walls scatter every phonon, it is 2.10 W/(m K), or 86% as much. That includes 0.60 W/(m K) of tunnelling, which was calculated again with the walls' scattering added to the modes' widths. Of the heat in those grains, tunnelling aside, half is carried below 88 cm⁻¹ and nine tenths below 310, and the lowest three branches carry 61%. With tunnelling, the conductivity within such a grain is 2.18 W/(m K) along a, 2.25 along b and 1.89 along c. Tunnelling isn't calculated again for the mean values without four-phonon scattering and with one isotope of each element, but is held at 0.60 W/(m K).", "By the fitted force constants, the lowest optical mode at Γ is 96 cm⁻¹, moving the atoms mostly along a, with 45% of its kinetic energy on Sr, 32% on Zn and 22% on O (16% on O1); and the lowest mode of the waves that double the cell, at the zone-boundary point q = (0, 0, 1), is 66 cm⁻¹, moving the atoms mostly along a, with 66% of its kinetic energy on Sr and 28% on O (28% on O1). A mode can be low because its atoms are heavy, so these shares needn't show which atom is held most loosely.", "At 600 K its phonons are strongly damped. Heat then also shifts their frequencies, which is left out, and can change the value by a third or more.", "A separate calculation of its harmonic spectrum, by frozen waves, found no imaginary mode at its own wavevectors.", "The remaining notes are on the crystal's structure and ground state.", "The crystal's relaxation began in space group Pmmn with 12 atoms in the primitive cell, and ended within 0.03 Å of the higher symmetry of space group Immm."]}, "run_times": {"this_property": ["Drawing of randomly displaced supercells: 1 s on 4 vCPUs (AMD EPYC).", "r²SCAN single point, 158 runs: from 7 s (18 atoms, 18 k-points) to 27 s (30 atoms, 18 k-points) on 4 vCPUs, summing to 41 min.", "r²SCAN single point, 2 runs (30 atoms, 36 k-points): 12 s each on 16 vCPUs (AMD EPYC).", "r²SCAN DFPT permittivity and Born charges with their ground state (6 atoms, 200 k-points, further k-points of its own for the field's response): 23 s on 4 vCPUs (AMD EPYC).", "phono3py and FourPhonon, phonon Boltzmann transport with three-phonon scattering and randomly sampled four-phonon processes, after a fit of force constants to given forces (6 atoms, 1,950 three-phonon q-points): 3.7 min on 16 vCPUs (AMD EPYC).", "Together these used 3.8 vCPU-hours."]}}